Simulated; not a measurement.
{"fragment": "Si", "formula": "Si", "face": "IrSi(011)", "about": "Part of a network of reactions for the thermal atomic layer deposition of IrSi on itself. The slab was cut from the crystal at rev-vdW-DF2's lattice (a = 5.556, b = 3.295, c = 6.265 Å), and is 7.4 Å thick, with its lowest 50% of atoms held and Si outermost. In rev-vdW-DF2 it had the lowest surface energy, by only 1 to 3%, of 38 endings of 9 low-index faces that aren't polar, each in its smallest cell, at chemical potentials midway between those of the film's equilibria with its two neighbouring solids. In rev-vdW-DF2's tests of this slab with Cl, CO and an adatom, a finer k-mesh than the energies' moved an energy of adsorption by up to 0.03 eV (1.6%), and more held layers by 0.07 eV (4.1%), where the percentages are of those energies' mean size.", "method": "Plane-wave PAW DFT. rev-vdW-DF2 made the structures and vibrations, from starts that learned potentials proposed, and r²SCAN+rVV10, optB88-vdW and RPBE are single points on those structures. optB88-vdW is close kin to rev-vdW-DF2, so their agreement shows little, and RPBE has no dispersion, so it binds large fragments too weakly. A star marks what is adsorbed. Each fragment is alone in its cell on a clean face, where a film that grows is crowded and rough. Energies are electronic, with no zero-point energy unless they say so. The slab is Ir48Si48, with its lowest 48 atoms held, in a cell of 1.57 nm² by 22.5 Å, with a dipole correction. Its k-mesh is 2×2 shifted for structures and 2×2 shifted for energies, which are extrapolated from a Gaussian smearing of 0.2 eV. Each energy had a search for lower electronic states. rev-vdW-DF2's also tested for a magnet, and the other methods have spin only where it found one. Free molecules and solids were relaxed in rev-vdW-DF2 too, in cells and meshes of their own, and each method has one cutoff for them and the slab. Atoms count as bonded within 1.22 times the sum of their covalent radii plus 0.1 Å, and hollows of different stacking aren't told apart. Wavenumbers are with the slab held still, so by the reduced mass the stretch of a bond to one of its atoms is too low, by up to about half where that atom is much the lighter.", "search": "The learned potential PET-MAD relaxed 32 starts, which were made by docking it at random sites. Another learned potential relaxed 48 more starts. DFT relaxed 2 of the proposed structures.", "known_errors": ["Against 9 binding energies of H, O and small molecules on Ru, Rh and Ir, derived from measurements, the mean absolute error was 0.33 eV (29% of the mean size) in rev-vdW-DF2, 0.49 (43%) in r²SCAN+rVV10, 0.33 (29%) in optB88-vdW and 0.29 (25%) in RPBE. In rev-vdW-DF2, all of them were too strong. RPBE's error is mostly that of NH₃ and two alkanes, which it binds too weakly or not at all. In rev-vdW-DF2, 7 differences between them of over 0.2 eV (0.61 on average) were 25% off, and 100% had the right sign. So rev-vdW-DF2 missed our pass mark (0.2 eV and 25%, with differences under 50% off and 85% right in sign). Trends between faces are barely tested. No measured case had a halogen, a precursor or a large ligand, or was on Mo or a compound.", "No measured case had B, Si, P, a bare cluster or a C–C scission, and the error in an energy of formation grows with each atom.", "A random 75 early fragments were searched again, about three times as hard and from another seed. In rev-vdW-DF2 that found a state over 0.1 eV lower (3% of a mean formation energy) in 6 of them, by at most 0.8 eV. The larger ones among them had had about 50 to 65 starts on PET-MAD, where later ones have 112."], "formation_energy_eV": {"reaction": "SiH4(g) → Si* + 2 H2(g)", "rev-vdW-DF2": -0.73, "r²SCAN+rVV10": -0.67, "optB88-vdW": -0.59, "RPBE": -0.52, "range": "0.21 eV, 33% of their mean size (0.14 eV without RPBE)", "signs": "agree"}, "in_rev-vdW-DF2": {"bonded": "Si to 3 Ir and 2 Si", "bonds_to_the_slab_Å": {"Si1–Ir(s)": [2.48, 2.53, 2.62], "Si1–Si(s)": [2.55, 2.58]}, "bader_charge_e": 0.54, "work_function_eV": {"clean": 4.95, "with_it": 4.9}, "d_band_centre_of_the_bonded_atoms_when_clean_eV": -2.12, "largest_move_of_a_slab_atom_Å": 0.21, "wavenumbers_cm-1": "154 213 278", "structure_Å": "Si1 0.00 0.00 0.89; Si(s) 0.34 0.02 -1.66; Ir(s) -1.94 -0.33 -0.61; Ir(s) 0.10 -2.20 -0.53; Ir(s) -0.27 2.13 -0.44; Si(s) 2.16 -1.10 0.10"}, "run_times": ["a search for a fragment's poses with the learned potential PET-MAD (97 atoms): 71 s on 16 vCPUs (AMD EPYC).", "relaxations with a learned potential, and not DFT (97 atoms): 4 s on one shared H100.", "rev-vdW-DF2 relaxation of a slab, 3 runs (96 to 97 atoms): 55 to 93 s each on 16 vCPUs (AMD EPYC).", "rev-vdW-DF2 single point on a slab, with a search for lower electronic states, 3 runs (96 to 97 atoms): 24 to 383 s each on 16 vCPUs (AMD EPYC).", "r²SCAN+rVV10 single point on a slab, with a search for lower electronic states, 2 runs (96 to 97 atoms): 126 to 288 s each on 16 vCPUs (AMD EPYC, Intel Xeon).", "optB88-vdW single point on a slab, with a search for lower electronic states, 2 runs (96 to 97 atoms): 24 to 38 s each on 16 vCPUs (AMD EPYC).", "RPBE single point on a slab, with a search for lower electronic states, 2 runs (96 to 97 atoms): 22 to 49 s each on 16 vCPUs (AMD EPYC, Intel Xeon).", "rev-vdW-DF2 force constants of an adsorbate by finite differences in the DFT code (97 atoms): 102 s on 16 vCPUs (AMD EPYC)."]}